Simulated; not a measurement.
{"formula": "Ca8Al3", "space_group": "P-1", "property": "surface energy and work function", "of": {"face": "(1 -1 0)", "terminations": ["Ca, with Ca at 0.20 Å and 2 Al at 0.38 Å beneath it as cut", "Ca, with Ca at 1.42 Å and Ca2Al2 at 1.74 Å beneath it as cut"]}, "method": {"name": "r²SCAN on a slab", "program": "dft", "known_error": "In our r²SCAN tests on four faces of Fe and Ni, work functions were 0.25 to 1.0 eV too low, and Fe's mean surface energy matched measurement; other magnets' are untested."}, "notes": ["The slab was started in the crystal's magnetic order, and no other was tried at the face.", "The surface stress is rough: in our test on one face of a metal, it went from 0.8 to 1.9 N/m with the mesh and the thickness.", "The cut breaks 18.6 Ca–Ca (3.43 to 4.00 Å) and 10.5 Ca–Al (3.19 to 3.66 Å) bonds per nm², for the two new faces together.", "The slab's two sides differ, so its energy and stress are their means, and any pair of numbers is in the order of the terminations.", "The slab is bare and stoichiometric. A learned potential (PET-OMat) chose its cut and starting positions, from which r²SCAN relaxed it, with its middle held. A reconstruction may have been missed, and no other thickness was tried."], "caution": "The crystal's structure or ground state is in some doubt; see the notes after the results.", "structure": {"cell": {"a": 9.463, "b": 9.54, "c": 9.608, "alpha": 99.04, "beta": 100.94, "gamma": 119.75}, "sites": [["Ca", "2i", 0.033, 0.702, 0.1494], ["Ca", "2i", 0.0439, 0.7102, 0.7969], ["Ca", "2i", 0.1677, 0.122, 0.3901], ["Ca", "2i", 0.2018, 0.4974, 0.6107], ["Ca", "2i", 0.2742, 0.152, 0.8004], ["Ca", "2i", 0.3793, 0.4006, 0.149], ["Ca", "2i", 0.4206, 0.7687, 0.3937], ["Ca", "2i", 0.4622, 0.0612, 0.1707], ["Al", "1a", 0, 0, 0], ["Al", "1h", 0.5, 0.5, 0.5], ["Al", "2i", 0.1762, 0.8403, 0.5262], ["Al", "2i", 0.3267, 0.6623, 0.9998]], "relaxed_in": "r²SCAN", "starting_structure": "a calculated one from the Materials Project", "slab": {"atoms": 44, "thickness_A": 16.4, "surface_cell": {"a": 9.54, "b": 9.61, "gamma": 110.2}}}, "values": {"mean_surface_energy_J_per_m2": 0.66, "work_function_eV": [2.91, 2.81], "mean_tensile_surface_stress_averaged_over_directions_N_per_m": 0.6, "outer_atoms_move_out_from_slab_middle_A": [{"Ca": 0.03}, {"Ca": -0.2}]}, "ground_state": {"method": "r²SCAN", "program": "dft", "energy_above_hull_meV_per_atom": 0, "magnetic_order": "ferromagnetic", "kind_of_order_is_decided_in_this_method": false}, "notes_on_the_results": {"notes": ["Another cut of this face gives 0.68 J/m², as the mean of its two sides.", "Another cut of this face gives 0.7 J/m².", "The remaining notes are on the crystal's structure and ground state.", "The magnetic order is undecided, since a rougher run with opposed spins, which are slight within the atomic spheres, ended near or below parallel spins and wasn't followed up. DFT often gives a metal weak moments that the real one lacks, so this one's may not be real."]}, "run_times": {"this_property": ["The learned potential PET-OMat, first guess at the structure, which DFT may not use (22 atoms): 7 s on 4 vCPUs (Intel Xeon).", "The learned potential PET-OMat, screening and relaxations of candidate slabs, 3 runs (at most 96 atoms): from 88 s (1 face) to 7.4 min (13 faces) on 16 vCPUs (AMD EPYC), summing to 11 min.", "r²SCAN relaxation in a fixed cell, 7 runs (spin-polarised, cell with vacuum): from 7.8 min (44 atoms, 16 k-points, 5 steps) to 24 min (88 atoms, 8 k-points, 6 steps) on 16 vCPUs (Intel Xeon), summing to 95 min.", "r²SCAN relaxation in a fixed cell (88 atoms, 8 k-points, spin-polarised, cell with vacuum, 6 steps): 19 min on 32 vCPUs (Intel Xeon).", "r²SCAN single point, 13 runs (spin-polarised): from 4.0 min (44 atoms, 162 k-points) to 35 min (88 atoms, 18 k-points, cell with vacuum) on 16 vCPUs, summing to 3.0 h.", "Together these used 87 vCPU-hours.", "These runs were for 8 cuts of its faces together."]}}